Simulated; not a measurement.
{"series": "Capture at the levels of Co_Ga in wurtzite GaN", "what_changes": "the charge", "about": "These values are gathered from the members' own records, and the series may have further members that aren't given here. A pair of members is compared in the methods that have both. The methods disagree on it if two put it in opposite orders, each by more than any stated margin, and it's otherwise too close to tell if one is within that margin. Signs are counted likewise. A percentage is null where the mean size is within the margin. Agreement between methods doesn't show that they're right.", "quantities": [{"quantity": "the level above the valence band, in eV", "methods_and_checks": ["DFT, in supercells of 120 to 224 sites, with the screened hybrid HSE06, r²SCAN with 1/ε∞ of exact exchange (DD-r²SCAN), the middle-range hybrid HISS and plain r²SCAN. Each has its own band edges and its own curves, along the line between the two charges' minima. A small v is a vacancy. HSE06's levels passed their lab check, missing 55 measured ones, mostly in Si, Ge and GaN, by 0.13 eV on average (10% of the gap), while HISS's and r²SCAN's failed it. HSE06's differences within a host missed by 0.14 eV, nearly their own mean size, its only three in oxides were about 0.4 eV too shallow, and no gate oxide or silicon nitride was checked."], "members": [{"member": "(+1/0)", "HSE06": 0.09, "DD-r²SCAN": 0.36, "HISS": 0.04, "r²SCAN": 0.14}, {"member": "(0/-1)", "HSE06": 1.47, "DD-r²SCAN": 1.68, "HISS": 1.51, "r²SCAN": 1.26}], "agreement": {"margin": 0.03, "all methods": {"on_each_member's_sign": {"agree": 2, "disagree": 0}, "on_each_pair's_order": {"disagree": 0}}, "DD-r²SCAN against HSE06": {"on_each_member's_sign": {"agree": 2, "disagree": 0}, "on_each_pair's_order": {"disagree": 0}, "mean_difference": 0.24, "mean_absolute_difference_as_percent_of_the_mean_size": 30.8, "mean_absolute_difference_in_changes_between_members_as_percent_of_their_mean_size": 4.3}, "HISS against HSE06": {"on_each_member's_sign": {"agree": 2, "disagree": 0}, "on_each_pair's_order": {"disagree": 0}, "mean_difference": -0.005, "mean_absolute_difference_as_percent_of_the_mean_size": 5.8, "mean_absolute_difference_in_changes_between_members_as_percent_of_their_mean_size": 6.5}, "r²SCAN against HSE06": {"on_each_member's_sign": {"agree": 2, "disagree": 0}, "on_each_pair's_order": {"disagree": 0}, "mean_difference": -0.08, "mean_absolute_difference_as_percent_of_the_mean_size": 16.7, "mean_absolute_difference_in_changes_between_members_as_percent_of_their_mean_size": 18.8}}}, {"quantity": "the mean of the two charges' relaxation energies, in eV", "methods_and_checks": ["DFT, in supercells of 120 to 224 sites, with the screened hybrid HSE06, r²SCAN with 1/ε∞ of exact exchange (DD-r²SCAN), the middle-range hybrid HISS and plain r²SCAN. Each has its own band edges and its own curves, along the line between the two charges' minima. A small v is a vacancy. These missed their lab check: 20 in HSE06, mostly in GaN, were too large by 0.17 eV on average (53% of their mean), as an offset and not a factor, though changes within a host were good to 28%."], "members": [{"member": "(+1/0)", "HSE06": 0.41, "DD-r²SCAN": 0.41, "HISS": 0.42, "r²SCAN": 0.35}, {"member": "(0/-1)", "HSE06": 0.51, "DD-r²SCAN": 0.52, "HISS": 0.58, "r²SCAN": 0.42}], "agreement": {"margin": 0.03, "all methods": {"on_each_member's_sign": {"agree": 2, "disagree": 0}, "on_each_pair's_order": {"disagree": 0}}, "DD-r²SCAN against HSE06": {"on_each_member's_sign": {"agree": 2, "disagree": 0}, "on_each_pair's_order": {"disagree": 0}, "mean_difference": 0.005, "mean_absolute_difference_as_percent_of_the_mean_size": 1.1, "mean_absolute_difference_in_changes_between_members_as_percent_of_their_mean_size": 10.0}, "HISS against HSE06": {"on_each_member's_sign": {"agree": 2, "disagree": 0}, "on_each_pair's_order": {"disagree": 0}, "mean_difference": 0.04, "mean_absolute_difference_as_percent_of_the_mean_size": 8.7, "mean_absolute_difference_in_changes_between_members_as_percent_of_their_mean_size": 60.0}, "r²SCAN against HSE06": {"on_each_member's_sign": {"agree": 2, "disagree": 0}, "on_each_pair's_order": {"disagree": 0}, "mean_difference": -0.075, "mean_absolute_difference_as_percent_of_the_mean_size": 16.3, "mean_absolute_difference_in_changes_between_members_as_percent_of_their_mean_size": 30.0}}}, {"quantity": "the classical barrier to capturing an electron, in eV, where the level is in the gap and the curves give one under 2.5", "methods_and_checks": ["DFT, in supercells of 120 to 224 sites, with the screened hybrid HSE06, r²SCAN with 1/ε∞ of exact exchange (DD-r²SCAN), the middle-range hybrid HISS and plain r²SCAN. Each has its own band edges and its own curves, along the line between the two charges' minima. A small v is a vacancy. These missed their lab check: half of 16 in HSE06 were 0.12 to 2.3 eV where the measured activation energy is under 0.09, so a high one doesn't show that the real capture is slow."], "members": [{"member": "(+1/0)", "note": "HSE06's is over 2.5."}, {"member": "(0/-1)"}]}, {"quantity": "the classical barrier to capturing a hole, in eV, where the level is in the gap and the curves give one under 2.5", "methods_and_checks": ["DFT, in supercells of 120 to 224 sites, with the screened hybrid HSE06, r²SCAN with 1/ε∞ of exact exchange (DD-r²SCAN), the middle-range hybrid HISS and plain r²SCAN. Each has its own band edges and its own curves, along the line between the two charges' minima. A small v is a vacancy. These missed their lab check: half of 16 in HSE06 were 0.12 to 2.3 eV where the measured activation energy is under 0.09, so a high one doesn't show that the real capture is slow."], "members": [{"member": "(+1/0)", "HSE06": 0.06, "DD-r²SCAN": 0.0, "HISS": 0.09, "r²SCAN": 0.03}, {"member": "(0/-1)", "note": "HSE06's, DD-r²SCAN's and HISS's rest on an extended curve."}]}]}